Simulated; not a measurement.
{"formula": "Nb4Zn", "space_group": "Fmmm", "property": "optical response and colour of a metal", "method": {"name": "r²SCAN", "program": "dft", "known_error": "In our tests on 21 metals, its reflectance near 633 nm missed the measured one by 4 percentage points in the median, but by 19 to 28 in copper, TiN and AuAl₂, and in an earlier test by 38 in VN."}, "notes": ["The spectrum is that of independent particles, without local fields or spin–orbit coupling. The free electrons' damping isn't calculated, but taken as 0.1 eV. The transitions between bands are smeared by 0.1 eV, and their lifetimes, which would smooth peaks and dips, are left out.", "A reflectance is a flat surface's at normal incidence, and the colour is that of its mirror reflection in daylight. They and ε are means over polarisations. The film is free-standing and has that mean ε, and the sunlight is AM1.5G. The sphere is far smaller than the wavelength, and a value for a range is a mean over photon energy.", "The lowest plasmon is taken as the first energy at which ε₁ rises through zero with an ε₂ under 2, or under 5 if that zero is sharp. The strongest peak of energy loss can lie far higher. Over 8 eV ε₁ often grazes zero, so the plasmon can be many eV wide, and another zero could have counted. Its energy hasn't been tested against measurement."], "structure": {"cell": {"a": 3.403, "b": 4.366, "c": 23.286}, "sites": [["Nb", "8i", 0, 0, 0.1983], ["Nb", "8i", 0, 0, 0.4047], ["Zn", "4a", 0, 0, 0]], "relaxed_in": "r²SCAN", "starting_structure": "a calculated one, made by putting other elements into a structure from the Materials Project or the Crystallography Open Database and relaxing it with the learned potential PET-OMat"}, "values": {"unscreened_plasma_energy_of_free_electrons_eV": 6.22, "least_unscreened_plasma_energy_over_polarisations_eV": 4.71, "polarisation_of_plasmon_and_onset": "along a", "lowest_plasmon_eV": 19.92, "interband_onset_eV": null, "reflectance_percent": {"450 nm": 53, "550 nm": 59, "633 nm": 63, "650 nm": 63}, "permittivity_at_633_nm": {"ε1": -7.8, "ε2": 22}, "interband_ε2": {"0.5 eV": 116, "0.75 eV": 84, "1 eV": 41, "1.25 eV": 29, "1.5 eV": 23, "2 eV": 21, "3 eV": 18, "5 eV": 12}, "plasmonic_quality_−ε1/ε2_at_633_nm": 0.36, "colour_CIELAB": {"L*": 81, "a*": 1, "b*": 5, "C*": 5}, "sunlight_absorbed_by_an_opaque_piece_percent": 32, "daylight_through_a_10_nm_film_percent": 22, "width_of_hyperbolic_range_eV": 0.0, "absorption_of_a_small_sphere_in_water_um2_per_um3": {"400 to 700 nm": 14, "700 to 1350 nm": 3.8}, "mean_interband_ε2_from_800_to_2500_nm": 56}, "ground_state": {"method": "r²SCAN", "program": "dft", "energy_above_hull_meV_per_atom": 48, "magnetic_order": "none"}, "notes_on_the_results": {"notes": ["The free electrons' plasma energy is 6.22 eV (7.2 along a, 6.4 along b and 4.7 along c). The plasmon is given for light polarised along a, where the crystal conducts best. That polarisation's ε₁ first rises through zero at 2.69 eV, but with an ε₂ of 17 that is too damped to count as a plasmon. The lowest zero that is sharp, or has little loss, is the plasmon at 19.92 eV.", "Up to 8 eV, the mean ε₂ of the transitions between bands has a local peak of 19 at 4.4 eV. For light polarised along a, the ε₂ of the transitions between bands is already over 1 at 0.3 eV, the lowest energy that is looked at, so no onset is given. A clear window, in which it stays under 1 just above the plasmon, is looked for only where the plasmon lies under 5 eV.", "At 633 nm, depending on the polarisation, it reflects 62% along a, 61% along b and 65% along c, a contrast of 3 points by the unrounded values.", "The absorption of a small sphere of it in water has no strong, clear peak between 0.5 and 5 eV, but rises to 41 μm² per μm³ by 5 eV. The sphere's plasmon needs ε₁ near −3.5 and a small ε₂.", "From 3.21 eV to 4.06 eV, ε₁ is negative for one polarisation and positive for another, and that is the widest of several such stretches. But to count as hyperbolic it has to be larger in size than ε₂ in both, and no such range is 0.05 eV wide. Within that stretch it comes nearest at 3.79 eV, where ε is 2.3 + 17i along a, −1.1 + 17i along b and −1.6 + 12i along c."]}, "run_times": {"this_property": ["r²SCAN single point with independent-particle optics (5 atoms, 693 k-points, 81 bands, k·p interpolation between the k-points): 99 s on 4 vCPUs (AMD EPYC)."]}}